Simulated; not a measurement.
{"formula": "MoAl3", "space_group": "C2/m", "property": "optical response and colour of a metal", "method": {"name": "r²SCAN", "program": "our DFT code", "known_error": "In our tests on 21 metals, its reflectance near 633 nm missed the measured one by 4 percentage points in the median, but by 19 to 28 in copper, TiN and AuAl₂, and in an earlier test by 38 in VN."}, "notes": ["The spectrum is that of independent particles, without local fields or spin–orbit coupling. The free electrons' damping isn't calculated, but taken as 0.1 eV. The transitions between bands are smeared by 0.1 eV, and their lifetimes, which would smooth peaks and dips, are left out.", "A reflectance is a flat surface's at normal incidence, and the colour is that of its mirror reflection in daylight. They and ε are means over polarisations. The film is free-standing and has that mean ε, and the sunlight is AM1.5G. The sphere is far smaller than the wavelength, and a value for a range is a mean over photon energy.", "The remaining notes are on the crystal's structure and ground state.", "A measured crystal that otherwise matches it is reported with a distortion to a lower symmetry, which the calculated one lacks."], "caution": "Some of these results are doubtful; see the notes after them.", "structure": {"cell": {"a": 16.374, "b": 3.585, "c": 8.345, "beta": 102.07}, "sites": [["Mo", "4i", 0.0734, 0, 0.1788], ["Mo", "4i", 0.3048, 0, 0.272], ["Al", "4i", 0.0655, 0, 0.6776], ["Al", "4i", 0.1875, 0, 0.9698], ["Al", "4i", 0.1889, 0, 0.4799], ["Al", "4i", 0.3124, 0, 0.7795], ["Al", "4i", 0.4343, 0, 0.5798], ["Al", "4i", 0.4401, 0, 0.0842]], "relaxed_in": "r²SCAN", "starting_structure": "a measured one from the Crystallography Open Database"}, "values": {"unscreened_plasma_energy_of_free_electrons_eV": null, "polarisation_of_plasmon_and_onset": "none, as they are those of the mean ε", "lowest_plasmon_eV": null, "interband_onset_eV": null, "reflectance_percent": {"450 nm": 52, "550 nm": 51, "633 nm": 50, "650 nm": 50}, "permittivity_at_633_nm": {"ε1": 22, "ε2": 20}, "interband_ε2": {"0.5 eV": 5.2, "0.75 eV": 9.2, "1 eV": 14, "1.25 eV": 14, "1.5 eV": 17, "2 eV": 20, "3 eV": 23, "5 eV": 17}, "colour_CIELAB": {"L*": 77, "a*": -1, "b*": -1, "C*": 1}, "sunlight_absorbed_by_an_opaque_piece_percent": 50, "daylight_through_a_10_nm_film_percent": 18, "width_of_hyperbolic_range_eV": 0.0, "absorption_of_a_small_sphere_in_water_um2_per_um3": {"400 to 700 nm": 6.3, "700 to 1350 nm": 2.0}, "mean_interband_ε2_from_800_to_2500_nm": 12}, "ground_state": {"method": "r²SCAN", "program": "our DFT code", "energy_above_hull_meV_per_atom": 0, "magnetic_order": "none"}, "notes_on_the_results": {"notes": ["In this method it is a semimetal, whose few free carriers depend on how the Fermi level is smeared. Their plasma energy comes out about 0.5 eV (0.6 at 49° from a, 0.5 at 37° from c and 0.4 along b), which is too rough to count as a value, and the plasmon gets none either.", "Up to 8 eV, the mean ε₂ of the transitions between bands has a local peak of 25 at 3.7 eV. It is already over 1 at 0.3 eV, the lowest energy that is looked at, so no onset is given.", "At 633 nm, depending on the polarisation, the reflectance runs from 47 to 55%, a contrast of 8 points.", "The absorption of a small sphere of it in water has no strong, clear peak between 0.5 and 5 eV, but rises to 30 μm² per μm³ by 5 eV. The sphere's plasmon needs ε₁ near −3.5 and a small ε₂.", "From 4.09 eV to 4.90 eV, ε₁ is negative for one polarisation and positive for another. But to count as hyperbolic it has to be larger in size than ε₂ in both, and no such range is 0.05 eV wide. Within that stretch it comes nearest at 4.24 eV, where ε is −2.1 + 22i at 39° from a and 1.3 + 22i along b.", "The remaining notes are on the crystal's structure and ground state.", "The crystal's relaxation began in space group Cm with 16 atoms in the primitive cell, and ended within 0.03 Å of the higher symmetry of space group C2/m.", "An estimate puts this formula's other structure higher. It rests on a stored DFT result in VASP's r²SCAN, shifted by a fit to the scale of our DFT code's r²SCAN. Only the shift depends on a structure that a learned potential relaxed.", "The ground state's bands, in r²SCAN, touch or overlap only slightly, and that functional can close a real gap."]}, "run_times": {"this_property": ["Our DFT code, r²SCAN single point with independent-particle optics (16 atoms, 288 k-points, 93 empty bands): 6.9 min on 16 vCPUs (AMD EPYC)."]}}